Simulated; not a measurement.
{"formula": "CuZrF6", "space_group": "P-1", "property": "shifts of the vibrations at Γ with pressure", "method": {"name": "harmonic modes at Γ, from force constants by displacements in r²SCAN, in cells with 2% less and more volume, with the shape and atoms relaxed, in the same magnetic order", "program": "The DFT code, with our own scripts for the modes and their slopes", "known_error": "We haven't tested a magnet's slopes against measurement, but in 14 insulators without moments, half of 62 measured slopes, all under 10 cm⁻¹ per GPa, were met within 0.4."}, "notes": ["A Grüneisen parameter is −d ln ν/d ln V, and a slope is that times the frequency over the bulk modulus, both at zero pressure and 0 K.", "In our tests, two codes' Grüneisen parameters differed by up to 0.15 for lines above 170 cm⁻¹, and mostly by up to 0.4 for those from 90 to 150, and none under 90 was compared. For a line near 90 cm⁻¹ that pressure softens fast, they were −5.9 and −4.4.", "Polar modes are taken at their transverse frequencies.", "The cell's angles change too, so the axes' changes needn't add up to the volume's.", "The remaining notes are on the crystal's structure and ground state.", "r²SCAN can choose the wrong magnetic order, or give one to a crystal that really has none."], "caution": "The crystal's structure or ground state is in some doubt; see the notes after the results.", "values": {"highest_mode_slope_cm-1_per_GPa": -13.0, "highest_mode_gruneisen_parameter": -0.19, "least_gruneisen_parameter_of_modes_from_50_cm-1": -1.1, "modes": [{"frequency_cm-1": 86, "symmetry": "Ag", "allowed_in": "Raman", "gruneisen_parameter": 3.6, "slope_cm-1_per_GPa": 32.0, "kinetic_energy_and_motion": "F 100%"}, {"frequency_cm-1": 99, "symmetry": "Ag", "allowed_in": "Raman", "gruneisen_parameter": 4.5, "slope_cm-1_per_GPa": 46.2, "kinetic_energy_and_motion": "F 100%"}, {"frequency_cm-1": 106, "symmetry": "Au", "allowed_in": "infrared", "gruneisen_parameter": -1.1, "slope_cm-1_per_GPa": -11.7, "kinetic_energy_and_motion": "F 92%"}, {"frequency_cm-1": 141, "symmetry": "Au", "allowed_in": "infrared", "gruneisen_parameter": 1.0, "slope_cm-1_per_GPa": 15.5, "kinetic_energy_and_motion": "F 78%"}, {"frequency_cm-1": 156, "symmetry": "Au", "allowed_in": "infrared", "gruneisen_parameter": -0.1, "slope_cm-1_per_GPa": -1.2, "kinetic_energy_and_motion": "F 81%"}, {"frequency_cm-1": 168, "symmetry": "Au", "allowed_in": "infrared", "gruneisen_parameter": 0.3, "slope_cm-1_per_GPa": 4.9, "kinetic_energy_and_motion": "Cu 59%, F 33%"}, {"frequency_cm-1": 177, "symmetry": "Ag", "allowed_in": "Raman", "gruneisen_parameter": 3.05, "slope_cm-1_per_GPa": 56.8, "kinetic_energy_and_motion": "F 100%"}, {"frequency_cm-1": 187, "symmetry": "Au", "allowed_in": "infrared", "gruneisen_parameter": -0.39, "slope_cm-1_per_GPa": -7.6, "kinetic_energy_and_motion": "F 63%, Cu 19%, Zr 18%"}, {"frequency_cm-1": 196, "symmetry": "Au", "allowed_in": "infrared", "gruneisen_parameter": 0.14, "slope_cm-1_per_GPa": 2.8, "kinetic_energy_and_motion": "F 70%, Cu 17%"}, {"frequency_cm-1": 219, "symmetry": "Au", "allowed_in": "infrared", "gruneisen_parameter": 0.16, "slope_cm-1_per_GPa": 3.7, "kinetic_energy_and_motion": "F 58%, Zr 32%"}, {"frequency_cm-1": 240, "symmetry": "Ag", "allowed_in": "Raman", "gruneisen_parameter": 0.53, "slope_cm-1_per_GPa": 13.5, "kinetic_energy_and_motion": "F 100%"}, {"frequency_cm-1": 246, "symmetry": "Ag", "allowed_in": "Raman", "gruneisen_parameter": 0.48, "slope_cm-1_per_GPa": 12.4, "kinetic_energy_and_motion": "F 100%"}, {"frequency_cm-1": 258, "symmetry": "Ag", "allowed_in": "Raman", "gruneisen_parameter": 0.25, "slope_cm-1_per_GPa": 6.7, "kinetic_energy_and_motion": "F 100%"}, {"frequency_cm-1": 334, "symmetry": "Au", "allowed_in": "infrared", "gruneisen_parameter": 0.47, "slope_cm-1_per_GPa": 16.6, "kinetic_energy_and_motion": "Cu 48%, Zr 27%, F 25%"}, {"frequency_cm-1": 340, "symmetry": "Au", "allowed_in": "infrared", "gruneisen_parameter": 0.7, "slope_cm-1_per_GPa": 25.0, "kinetic_energy_and_motion": "Cu 45%, F 28%, Zr 26%"}, {"frequency_cm-1": 373, "symmetry": "Ag", "allowed_in": "Raman", "gruneisen_parameter": 0.07, "slope_cm-1_per_GPa": 2.8, "kinetic_energy_and_motion": "F 100%; stretches Zr–F"}, {"frequency_cm-1": 485, "symmetry": "Ag", "allowed_in": "Raman", "gruneisen_parameter": 0.01, "slope_cm-1_per_GPa": 0.6, "kinetic_energy_and_motion": "F 100%; stretches Zr–F and Cu–F"}, {"frequency_cm-1": 494, "symmetry": "Au", "allowed_in": "infrared", "gruneisen_parameter": -0.17, "slope_cm-1_per_GPa": -8.8, "kinetic_energy_and_motion": "F 85%; stretches Zr–F and Cu–F"}, {"frequency_cm-1": 497, "symmetry": "Au", "allowed_in": "infrared", "gruneisen_parameter": -0.15, "slope_cm-1_per_GPa": -7.9, "kinetic_energy_and_motion": "F 86%; stretches Zr–F and Cu–F"}, {"frequency_cm-1": 512, "symmetry": "Au", "allowed_in": "infrared", "gruneisen_parameter": 0.0, "slope_cm-1_per_GPa": -0.1, "kinetic_energy_and_motion": "F 74%, Zr 26%; stretches Zr–F"}, {"frequency_cm-1": 638, "symmetry": "Ag", "allowed_in": "Raman", "gruneisen_parameter": -0.19, "slope_cm-1_per_GPa": -13.0, "kinetic_energy_and_motion": "F 100%; stretches Zr–F and Cu–F"}], "bulk_modulus_GPa": 9.5, "percent_change_of_axes_for_1_percent_of_volume": {"a": 0.5, "b": 0.62, "c": 0.06}}, "structure": {"cell": {"a": 5.218, "b": 5.287, "c": 5.51, "alpha": 62.31, "beta": 89.77, "gamma": 62.03}, "sites": [["Cu", "1a", 0, 0, 0], ["Zr", "1f", 0.5, 0, 0.5], ["F", "2i", 0.1414, 0.1042, 0.2429], ["F", "2i", 0.2386, 0.1133, 0.7523], ["F", "2i", 0.3823, 0.4767, 0.2623]], "relaxed_in": "r²SCAN", "starting_structure": "a calculated one from the Materials Project"}, "ground_state": {"method": "r²SCAN", "program": "dft", "energy_above_hull_meV_per_atom": 44, "magnetic_order": "antiferromagnetic"}, "notes_on_the_results": {"notes": ["A separate calculation of its harmonic spectrum, by frozen waves, found no imaginary mode at its own wavevectors.", "The remaining notes are on the crystal's structure and ground state.", "The crystal's relaxation began in space group R-3 with 8 atoms in the primitive cell, and didn't keep that symmetry.", "Without a U, the gap in r²SCAN of a compound with moments on an open d shell can be several times too narrow."]}, "run_times": {"this_property": ["r²SCAN relaxation in a fixed cell, 11 runs (16 atoms, 168 k-points, spin-polarised): from 24 s (1 step) to 62 s (5 steps) on 16 vCPUs, summing to 8.1 min.", "r²SCAN finite-difference Γ-point phonons with their ground state, 3 runs (16 atoms, 108 k-points, spin-polarised): 7.8 to 8.7 min each on 16 vCPUs (AMD EPYC), summing to 25 min.", "Together these used 8.9 vCPU-hours."]}}